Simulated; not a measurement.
{"formula": "La2Ag3Ga", "space_group": "Imm2", "property": "orbital make-up of the electronic states", "method": {"name": "r²SCAN, with Löwdin's projections of the states", "program": "our DFT code", "known_error": "In our tests on 61 crystals, our DFT code and VASP agreed within 0.05 eV on a centre and 1 point on a share nine times in ten, but another choice of orbitals often changes a share by 10 to 60% of itself, and typically moves a centre by 0.1 eV, or by 0.3 for an early metal's d and 0.7 for a metal's p."}, "notes": ["Our DFT code projects the states on free atoms' orbitals, made orthogonal by Löwdin's method, and our own script averages over energy, so counts and shares are approximate.", "A shell's centre is the mean energy of the middle 80% of its filled states, over all its element's atoms, and its marks are the means around their 10% and 90% points. Its count includes its share of the bonds, so a formally empty shell has one too.", "Energies are from the Fermi level, and states are counted down to −12 eV, or −17 for La 5d, Ga 4s and Ga 4p. A shell may have gaps between its marks, so its centre is a mean and needn't be a level. Weight in a distant band can pull a mark far out, and the centre too.", "Densities of states are of both spins, and are converged to about 5%, except beside narrow peaks and in dips. Those at the Fermi level are averaged over about 0.1 eV, so beside a steep edge they take in its tail.", "The rest of the states lies in shells that aren't named, such as most elements' outer s, or in no orbital, as between the atoms. Most metals' empty p shells aren't projected on, so their neighbours' counts and shares take in part of that weight.", "The d shell of La is wide enough to take in part of the neighbours' states, so its weight in the filled states and at the Fermi level can be too high.", "The f shell of La is empty in the free atom, so its count is mixed in from other states, and its weight in the filled states and at the Fermi level depends much on the projection."], "values": {"filled_shells": {"La 5d": {"electrons_per_atom": 2.1, "centre_eV": -2.0, "lower_mark_eV": -5.7, "upper_mark_eV": -0.2}, "La 4f": {"electrons_per_atom": 0.1, "centre_eV": -1.57, "lower_mark_eV": -5.3, "upper_mark_eV": -0.1}, "Ag 4d": {"electrons_per_atom": 9.7, "centre_eV": -5.17, "lower_mark_eV": -5.9, "upper_mark_eV": -4.3}, "Ga 4s": {"electrons_per_atom": 1.3, "centre_eV": -6.32, "lower_mark_eV": -7.5, "upper_mark_eV": -2.6}, "Ga 4p": {"electrons_per_atom": 2.4, "centre_eV": -1.81, "lower_mark_eV": -4.9, "upper_mark_eV": -0.3}}, "states_at_the_fermi_level_per_eV_per_atom": 0.66, "mean_states_per_eV_per_atom_in_ranges_from_the_fermi_level": {"−1.5 to 0 eV": 0.54, "−0.3 to 0 eV": 0.73, "0 to 0.3 eV": 0.74, "0 to 1.5 eV": 0.86}, "shares_at_the_fermi_level_percent": {"La 5d": 49, "Ga 4p": 18, "La 4f": 6, "Ag 4d": 4, "Ga 4s": 1, "the rest": 23}, "states_at_the_fermi_level_per_eV_per_atom_of_its_element": {"La 5d": 0.98, "La 4f": 0.12, "Ag 4d": 0.049, "Ga 4s": 0.026, "Ga 4p": 0.7}}, "structure": {"cell": {"a": 4.01, "b": 4.467, "c": 16.984}, "sites": [["La", "2a", 0, 0, 0], ["La", "2b", 0, 0.5, 0.2402], ["Ag", "2a", 0, 0, 0.4211], ["Ag", "2a", 0, 0, 0.5829], ["Ag", "2b", 0, 0.5, 0.815], ["Ga", "2b", 0, 0.5, 0.6578]], "relaxed_in": "r²SCAN", "starting_structure": "a calculated one from the Alexandria database"}, "ground_state": {"method": "r²SCAN", "program": "our DFT code", "energy_above_hull_meV_per_atom": 83, "magnetic_order": "none"}, "notes_on_the_results": {"notes": ["Within 1.5 eV of the Fermi level the density of states, per eV and atom and averaged over about 0.1 eV, is highest (1.28) at +0.85 eV. It stays above half of that from −0.42 to +1.23 eV. Within 1.5 eV of the Fermi level it is lowest (0.31) at −1.30 eV.", "The remaining notes are on the crystal's structure and ground state.", "Another structure of this formula, one from Alexandria in space group Pmm2, lies 59 meV per atom below the crystal."]}, "run_times": {"this_property": ["Our DFT code, r²SCAN single point with density of states (6 atoms, 9×9×9 k-mesh, 17×17×17 k-mesh for the density of states): 78 s on 16 vCPUs (Intel Xeon)."]}}